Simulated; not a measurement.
{"formula": "KFe(SO4)2", "space_group": "P-3", "property": "magnetic ground state among collinear orders", "method": {"name": "r²SCAN+U (U = 2.5 eV on Fe)", "program": "dft", "known_error": "On oxides and halides with a U in our tests, it told rightly whether a magnet has a net moment or is an antiferromagnet in 158 of 184, missed measured ordered moments by 0.3 μB on average, and gave an order to 10 of 11 that really have none. Its competing phases and elements may have used any of our builds. Put on one zero, their energies agreed within 0.13 meV per atom in nine of ten, but about one magnetic run in fifty ended in another state."}, "notes": ["The moments are spins alone, and a site's is that within a sphere whose radius is about 0.4 of its atom's shortest bond.", "A label such as O2 counts that element's sites, in the structure's order.", "In our tests on oxides, the gap in r²SCAN with a U missed measured ones by 0.5 eV on average, and was about as often too wide as too narrow.", "The nearest spins form triangles, whose three spins can't all be opposed. So a non-collinear order, which this search leaves out, may be lower."], "caution": "Some of these results are doubtful; see the notes after them.", "structure": {"cell": {"a": 4.836, "c": 7.984}, "sites": [["K", "1a", 0, 0, 0], ["Fe", "1b", 0, 0, 0.5], ["S", "2d", "1/3", "2/3", 0.2861], ["O", "2d", "1/3", "2/3", 0.1045], ["O", "6g", 0.0666, 0.3592, 0.3495]], "relaxed_in": "r²SCAN+U (U = 2.5 eV on Fe)", "starting_structure": "a calculated one from the Open Quantum Materials Database"}, "values": {"magnetic_order": "antiferromagnetic", "kind_of_order_is_decided_in_this_method": true, "net_moment_μB_per_formula_unit": 0.0, "site_moments_μB": {"Fe": [4.07, -4.07], "O2": [0.06, -0.06]}, "list_of_orders": [{"order": "the ground state's order (spins opposed in 2/3 of the Fe–Fe pairs at 4.84 Å and none at 7.98 Å)", "energy_meV_per_magnetic_atom": -4.4}, {"order": "spins opposed in 2/3 of the Fe–Fe pairs at 4.84 Å and all at 7.98 Å", "energy_meV_per_magnetic_atom": -4.4}, {"order": "spins opposed in none of the Fe–Fe pairs at 4.84 Å and all at 7.98 Å", "energy_meV_per_magnetic_atom": 0.0}, {"order": "parallel spins", "energy_meV_per_magnetic_atom": 0}]}, "ground_state": {"method": "r²SCAN+U", "program": "dft", "energy_above_hull_meV_per_atom": 0}, "notes_on_the_results": {"notes": ["By their coarse meshes of k-points, the list's energies can be several meV off.", "Spins are opposed in 2/3 of the Fe–Fe pairs at 4.84 Å. The spins form alternating (100) layers, 4.2 Å apart.", "This is the lowest state found from five collinear starts. The list's distances and energies, per Fe, are from rougher runs with fewer k-points, on the structure relaxed from parallel spins. With the full k-points, and relaxed only where that promised a gain, this state lies 4.3 meV per Fe below parallel spins. Relaxing this order promised next to no gain, so its structure is the one to which the parallel start relaxed. The list leaves out the state without moments, which lies at +2969."]}}